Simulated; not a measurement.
{"formula": "Mg2Cu3Zn", "space_group": "P6_3/mmc", "property": "relaxed structure and formation energy", "method": {"name": "r²SCAN", "program": "dft", "known_error": "On alloys and other crystals with few anions or none in our tests, it missed measured formation enthalpies by 0.05 eV per atom and volumes by 1.5% on average. Its competing phases and elements may have used any of our builds. Put on one zero, their energies agreed within 0.13 meV per atom in nine of ten, but about one magnetic run in fifty ended in another state."}, "notes": ["A learned potential took the relaxation's first steps, and DFT finished it. No distortion of lower symmetry was looked for, except any that an order of spins or orbitals brings, so the crystal may be unstable against one.", "The hull is built from a list of measured and predicted phases of these elements, in the same method. Most of those were relaxed by a learned potential and then loosely by DFT, which in a few left the potential's cell as it was.", "In our tests the cohesive energies of 22 transition metals missed by 0.4 eV per atom on average, and a compound carries its elements' errors in proportion.", "The states at the Fermi level are averaged over about 0.1 eV.", "The formation energy is relative to hcp Mg, fcc Cu and hcp Zn.", "Our list of phases has no other structure of this formula, so none was compared."], "values": {"formation_energy_eV_per_atom": -0.173, "energy_above_hull_meV_per_atom": 0, "cohesive_energy_eV_per_atom": 2.94, "band_gap_eV": 0.0, "states_at_fermi_level_per_eV_per_atom": 0.34, "unenhanced_sommerfeld_coefficient_mJ_per_K2_per_mol_of_atoms": 0.81, "density_g_per_cm3": 5.86, "volume_Å3_per_atom": 14.39, "magnetic_order": "none", "dimensions_of_bonding": 3, "is_polar": false, "nearest_neighbours_Å": {"Cu–Cu": 2.44, "Cu–Zn": 2.48, "Mg–Cu": 2.86}, "neighbours": {"Mg": "9 Cu (3 at 2.86 and 6 at 2.91 Å), 3 Zn at 2.94 Å and 4 Mg (1 at 2.96 and 3 at 3.07 Å)", "Cu": "4 Cu (2 at 2.44 and 2 at 2.57 Å), 2 Zn at 2.48 Å and 6 Mg (2 at 2.86 and 4 at 2.91 Å) [icosahedron]", "Zn": "6 Cu at 2.48 Å and 6 Mg at 2.94 Å [icosahedron]"}, "shortest_distances_of_other_pairs_Å": {"Zn–Zn": 3.97}, "lowest_mixture_of_other_formulas": [{"formula": "Mg3Cu4Zn2", "space_group": "C2/m", "share_of_atoms": 0.75, "formation_energy_eV_per_atom": -0.185, "structure_is_by_analogy": true}, {"formula": "MgCu2", "space_group": "Fd-3m", "share_of_atoms": 0.25, "formation_energy_eV_per_atom": -0.126, "structure_is_from": "the Materials Project"}], "energy_above_that_mixture_meV_per_atom": -3}, "structure": {"cell": {"a": 5.012, "c": 7.938}, "sites": [["Mg", "4f", "1/3", "2/3", 0.0637], ["Cu", "6h", 0.8291, 0.6582, 0.25], ["Zn", "2a", 0, 0, 0]], "relaxed_in": "r²SCAN", "before_relaxation": {"source": "a calculated one from the Alexandria database", "space_group": "P6_3/mmc", "cell": {"a": 5.096, "c": 7.94}, "sites": [["Mg", "4f", "1/3", "2/3", 0.0641], ["Cu", "6h", 0.8284, 0.6568, 0.25], ["Zn", "2a", 0, 0, 0]]}}, "notes_on_the_results": {"notes": ["The relaxed crystal is itself among the listed phases, one from Alexandria.", "No lower state came from starting with parallel spins."]}, "run_times": {"relaxation_and_ground_state": ["The learned potential PET-MAD, first guess at the structure, which DFT may not use (12 atoms): 12 s on 4 vCPUs (Intel Xeon).", "r²SCAN single point, 3 runs (12 atoms): from 5 s (245 k-points, light settings) to 21 s (700 k-points) on 4 vCPUs (Intel Xeon), summing to 34 s.", "r²SCAN single point (12 atoms, 245 k-points, spin-polarised, light settings): 8 s on 16 vCPUs (Intel Xeon).", "r²SCAN single point (12 atoms, 245 k-points, spin-polarised, light settings): 2 s on one H100 GPU.", "r²SCAN relaxation, 2 runs (12 atoms, 5 steps): 19 s (320 k-points) and 27 s (700 k-points) on 4 vCPUs (Intel Xeon 6975P-C).", "r²SCAN single point with band energies (12 atoms, 320 k-points, bands at 129 k-points): 16 s on 4 vCPUs (Intel Xeon 6975P-C).", "Together these used 9.3 vCPU-minutes and 2 s of an H100."]}}